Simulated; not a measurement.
{"formula": "KTl3In2Br6", "space_group": "C2/m", "property": "effective masses", "method": {"name": "r²SCAN+rVV10 without spin–orbit coupling or phonons, as the bare bands' conductivity masses, averaged over each edge's carriers at 300 K", "program": "The DFT code and BoltzTraP2 26.3.1", "known_error": "In our tests against HSE06 with spin–orbit coupling, r²SCAN's mean masses were 8% off for the electrons of 12 semiconductors and 13% off for the holes of nine, which were mostly too light."}, "notes": ["A carrier's mass is the harmonic mean over directions.", "The distance to the next band is the least at one k-point, among the states within 0.1 eV of the edge.", "Spin–orbit coupling on its heavy atoms can change the masses markedly.", "Coordinates of k are in the reciprocal axes of the conventional cell.", "The remaining notes are on the crystal's structure and ground state.", "Without spin–orbit coupling, the gap in r²SCAN+rVV10 of a halide of Tl or Pb is typically about 10% too narrow.", "With spin–orbit coupling a gap in r²SCAN+rVV10 is usually too narrow, so it needn't be nearer the real one than the gap without."], "caution": "Some of these results are doubtful; see the notes after them.", "values": {"electron_mass_mₑ": 0.39, "electron_masses_by_direction_mₑ": {"at 14° from [10−1]": 0.37, "across that direction": 0.41}, "electron_density_of_states_mass_mₑ": 0.84, "effective_density_of_conduction_states_at_300_K_per_cm3": 1.9e+19, "conduction_bottom_at": "zone-boundary point k = (0.5, 0.5, −0.5)", "distance_to_the_next_conduction_band_eV": 0.76, "hole_mass_mₑ": 0.64, "hole_masses_by_direction_mₑ": {"at 2° from [10−1]": 0.46, "along [101]": 0.66, "along b": 1.0}, "hole_density_of_states_mass_mₑ": 1.1, "effective_density_of_valence_states_at_300_K_per_cm3": 3.1e+19, "valence_top_at": "zone-boundary point k = (0, 1, 0)", "distance_to_the_next_valence_band_eV": 0.27}, "structure": {"cell": {"a": 8.071, "b": 13.949, "c": 8.034, "beta": 109.46}, "sites": [["K", "2a", 0, 0, 0], ["Tl", "2d", 0, 0.5, 0.5], ["Tl", "4h", 0, 0.1677, 0.5], ["In", "4g", 0, 0.3336, 0], ["Br", "4i", 0.2458, 0, 0.7508], ["Br", "8j", 0.2456, 0.165, 0.2437]], "relaxed_in": "r²SCAN+rVV10", "starting_structure": "a calculated one from the Alexandria database"}, "ground_state": {"method": "r²SCAN+rVV10", "program": "dft", "energy_above_hull_meV_per_atom": 42, "magnetic_order": "none"}, "notes_on_the_results": {"notes": ["With spin–orbit coupling the conduction bottom is at Γ, so the electrons' masses may differ from these."]}, "run_times": {"this_property": ["r²SCAN+rVV10 single point with band energies, 6 runs (12 atoms, 3×3×3 k-mesh): from 7 s (bands at 39 k-points) to 25 s (bands at 320 k-points) on 16 vCPUs (Intel Xeon), summing to 85 s.", "BoltzTraP2, band interpolation and Boltzmann transport (12 atoms, 3 bands, 581 irreducible k-points): 11 s on 4 vCPUs (AMD EPYC).", "Together these used 23 vCPU-minutes."]}}